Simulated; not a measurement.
{"formula": "Pd3V2S8", "space_group": "P-3m1", "property": "Seebeck coefficient against doping and temperature", "of": {"carriers": "holes"}, "method": {"name": "Boltzmann equation at a constant relaxation time, on HSE06's bands with spin–orbit coupling, as our own script fitted them to its levels and r²SCAN's", "program": "The DFT code and BoltzTraP2 26.3.1", "known_error": "In our only tests with gaps over 1 eV in r²SCAN, on three oxides and TiCoSb, whose gaps reach 2.2 eV, it fell short of all 14 measured coefficients, typically by a third."}, "notes": ["BoltzTraP2 interpolated the bands from 112 k-points that symmetry leaves distinct, and misses further points near the edges by about 3 meV.", "Each mass is that of one parabolic band with as many holes and the same conductivity or Seebeck coefficient.", "The values without an axis are for grains of all orientations side by side.", "While one sign of carrier conducts, the coefficient depends on how the relaxation time changes with energy, and not on its length. The second set of values has scattering in proportion to the density of states, which in doped crystals missed measurements by more, nearly always falling short, and sometimes had the wrong sign.", "Doping only moves the Fermi level in the static crystal's bands, which is crude at 10²¹ per cm³. Phonon drag and polarons are left out, and whether the crystal can be so doped or so heated isn't calculated."], "caution": "Some of these results are doubtful; see the notes after them.", "values": {"net_doping_per_cm3": [1e+18, 1e+19, 1e+20, 1e+21], "seebeck_coefficient_microvolt_per_K": {"300 K": [636, 438, 244, 77], "600 K": [719, 520, 324, 140], "900 K": [768, 570, 372, 183]}, "seebeck_coefficient_with_scattering_by_density_of_states_microvolt_per_K": {"300 K": [573, 376, 187, 37], "600 K": [665, 467, 272, 99], "900 K": [720, 522, 325, 141]}, "seebeck_coefficient_by_axis_microvolt_per_K": {"a": {"300 K": [630, 432, 237, 58], "600 K": [700, 502, 304, 117], "900 K": [745, 547, 350, 159]}, "c": {"300 K": [640, 443, 249, 89], "600 K": [731, 532, 336, 153], "900 K": [780, 582, 385, 194]}}, "conductivity_over_relaxation_time_1e18_per_ohm_m_s": {"300 K": [0.024, 0.24, 2.3, 18], "600 K": [0.018, 0.18, 1.8, 15], "900 K": [0.015, 0.15, 1.5, 13]}, "conductivity_over_relaxation_time_by_axis_1e18_per_ohm_m_s": {"a": {"300 K": [0.016, 0.16, 1.5, 11], "600 K": [0.011, 0.11, 1.1, 8.1], "900 K": [0.0081, 0.081, 0.79, 6.6]}, "c": {"300 K": [0.04, 0.4, 4.0, 33], "600 K": [0.033, 0.33, 3.3, 29], "900 K": [0.029, 0.29, 2.8, 26]}}, "undoped_seebeck_coefficient_microvolt_per_K": {"900 K": -166}, "undoped_seebeck_coefficient_with_scattering_by_density_of_states_microvolt_per_K": {"900 K": -583}, "undoped_seebeck_coefficient_by_axis_microvolt_per_K": {"a": {"900 K": -363}, "c": {"900 K": -1}}, "undoped_conductivity_over_relaxation_time_1e18_per_ohm_m_s": {"900 K": 0.00031}, "undoped_conductivity_over_relaxation_time_by_axis_1e18_per_ohm_m_s": {"a": {"900 K": 0.00021}, "c": {"900 K": 0.0005}}, "undoped_carriers_of_each_sign_per_cm3": {"900 K": 8500000000000000.0}, "fermi_level_below_the_valence_band_top_eV": {"300 K": [-0.13, -0.07, 0.0, 0.1], "600 K": [-0.31, -0.2, -0.07, 0.07], "900 K": [-0.53, -0.35, -0.17, 0.04]}, "conductivity_mass_in_electron_masses": {"300 K": [1.2, 1.2, 1.2, 1.6], "600 K": [1.5, 1.5, 1.6, 1.9], "900 K": [1.9, 1.9, 1.9, 2.1]}, "seebeck_mass_in_electron_masses": {"300 K": [3.0, 3.0, 3.0, 2.7], "600 K": [2.9, 2.9, 2.9, 2.8], "900 K": [2.8, 2.8, 2.8, 2.7]}, "highest_power_factor_over_relaxation_time_1e10_W_per_m_K2_s": {"300 K": 17, "600 K": 31, "900 K": 44}, "doping_at_that_power_factor_per_cm3": {"300 K": 3e+20, "600 K": 7e+20, "900 K": 1e+21}, "seebeck_coefficient_at_that_power_factor_microvolt_per_K": {"300 K": 162, "600 K": 171, "900 K": 183}, "gap_of_these_bands_eV": 1.71}, "structure": {"cell": {"a": 7.235, "c": 6.352}, "sites": [["Pd", "3e", 0.5, 0, 0], ["V", "2d", "1/3", "2/3", 0.3119], ["S", "2d", "1/3", "2/3", 0.6331], ["S", "6i", 0.1716, 0.8284, 0.1852]], "relaxed_in": "r²SCAN+rVV10", "starting_structure": "a calculated one from the Open Quantum Materials Database"}, "ground_state": {"method": "r²SCAN+rVV10", "program": "dft", "energy_above_hull_meV_per_atom": 53, "magnetic_order": "none"}, "notes_on_the_results": {"notes": ["The bands are r²SCAN's, corrected by a fit to HSE06's own levels at 48 k-points. Near the edges the fit misses a point that is left out of it by about 9 meV, on average.", "The bands have a gap of 1.71 eV, against a gap of 1.03 eV in r²SCAN with spin–orbit coupling.", "Within 0.3 eV of their top, the valence bands have maxima at L (3 valleys) and at a point near k = (0, 0, 0.4) (one valley, 0.28 eV lower). Here k is in the reciprocal axes of the conventional cell. Valleys with a barrier of under 15 meV between them count as one.", "The undoped values hang on the gap, and the coefficient above all on the assumption that electrons and holes have the same relaxation time. At 900 K they hold only for a perfect crystal, since a real one's defects can outnumber so few carriers. At 900 K the coefficient can be tens of μV/K off, since the sums count no state over 18 kT from the Fermi level. At 300 and 600 K the gap is too wide for the sums to give them.", "The highest power factor is sought among the dopings of 10¹⁷ to 10²¹ per cm³ that give the coefficient the carriers' own sign, and leave the Fermi level within 0.5 eV of the gap. At 900 K it is still rising at one of those limits.", "The remaining notes are on the crystal's structure and ground state.", "At its size, the gap in r²SCAN+rVV10 is typically 20 to 40% too narrow, by our tests, and can be under half the real one."]}, "run_times": {"this_property": ["r²SCAN single point, 2 runs (13 atoms): 8 s (48 k-points) and 12 s (150 k-points) on 4 vCPUs (AMD EPYC).", "r²SCAN single point with band energies, 3 runs (13 atoms, 48 k-points): from 15 s (bands at 15 k-points) to 17 s (bands at 41 k-points) on 4 vCPUs (AMD EPYC), summing to 48 s.", "r²SCAN+SOC single point with band energies, 5 runs (13 atoms, 48 k-points): from 8 s (bands at 6 k-points) to 34 s (bands at 62 k-points) on 16 vCPUs (AMD EPYC), summing to 97 s.", "Gaussian-process model of a hybrid's correction to the bands, 4 runs: 1 to 2 s each on 4 vCPUs (Intel Xeon), summing to 5 s.", "HSE06+SOC single point with band energies, 3 runs (13 atoms, 18 k-points, light settings): from 2.2 min (bands at 12 k-points) to 3.2 min (bands at 18 k-points) on 16 vCPUs (AMD EPYC), summing to 8.0 min.", "BoltzTraP2, band interpolation and Boltzmann transport (13 atoms, 12 bands, 112 irreducible k-points): 3 s on 4 vCPUs (Intel Xeon).", "BoltzTraP2, band interpolation and search for valleys (13 atoms, 12 bands, 112 irreducible k-points): 2 s on 4 vCPUs (Intel Xeon).", "Together these used 2.7 vCPU-hours."]}}